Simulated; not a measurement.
{"formula": "Hf2ZrNiPd3As4", "space_group": "Pm", "property": "Seebeck coefficient against doping and temperature", "of": {"carriers": "holes"}, "method": {"name": "Boltzmann equation at a constant relaxation time, on HSE06's bands with spin–orbit coupling, as our own script fitted them to its levels and r²SCAN's", "program": "The DFT code and BoltzTraP2 26.3.1", "known_error": "In our tests on five undoped semimetals at 300 K, it had the wrong sign in two, and missed the measured coefficients by 8 to 79 μV/K, while it gave another, Fe₂VAl, a false gap of about 1 eV. In later tests with the DFT code on ScAs and WSi₂, whose bands overlap by over 1 eV, it had the right signs, and missed their small coefficients by up to 7 μV/K. Our only test on a doped crystal whose bands overlap by over 0.1 eV in r²SCAN was Cu₃SbSe₄, which is really a semiconductor, and there it missed measured coefficients by up to 370 μV/K."}, "notes": ["BoltzTraP2 interpolated the bands from 669 k-points that symmetry leaves distinct, and misses further points near the edges by about 3 meV.", "Each mass is that of one parabolic band with as many holes and the same conductivity or Seebeck coefficient. Those are of the holes alone, and count the undoped crystal's own among them.", "The values without an axis are for grains of all orientations side by side. In so low a symmetry the axes are the conductivity's principal ones, which are found anew at each doping and temperature.", "While one sign of carrier conducts, the coefficient depends on how the relaxation time changes with energy, and not on its length. The second set of values has scattering in proportion to the density of states, which in doped crystals missed measurements by more, nearly always falling short, and sometimes had the wrong sign. Among undoped semimetals it had the measured sign in CoSi, NbP, NbAs, TaAs and ScAs, but on r²SCAN's bands not in Fe₂VAl.", "Doping only moves the Fermi level in the static crystal's bands, which is crude at 10²¹ per cm³. Phonon drag and polarons are left out, and whether the crystal can be so doped or so heated isn't calculated."], "caution": "Some of these results are doubtful; see the notes after them.", "values": {"net_doping_per_cm3": [1e+18, 1e+19, 1e+20, 1e+21], "seebeck_coefficient_microvolt_per_K": {"300 K": [-8, -7, -3, 26], "600 K": [1, 2, 9, 39], "900 K": [5, 6, 13, 41]}, "seebeck_coefficient_with_scattering_by_density_of_states_microvolt_per_K": {"300 K": [-4, -4, 2, 23], "600 K": [10, 10, 16, 31], "900 K": [21, 22, 25, 30]}, "seebeck_coefficient_by_axis_microvolt_per_K": {"best conducting": {"300 K": [-9, -8, -5, 32], "600 K": [6, 7, 16, 47], "900 K": [19, 20, 27, 51]}, "second": {"300 K": [-14, -13, -9, 18], "600 K": [-17, -17, -9, 26], "900 K": [-21, -21, -14, 19]}, "third": {"300 K": [11, 11, 13, 7], "600 K": [18, 18, 20, 21], "900 K": [2, 3, 9, 32]}}, "conductivity_over_relaxation_time_1e18_per_ohm_m_s": {"300 K": [20, 20, 19, 36], "600 K": [22, 22, 22, 35], "900 K": [25, 25, 25, 34]}, "conductivity_over_relaxation_time_by_axis_1e18_per_ohm_m_s": {"best conducting": {"300 K": [34, 34, 33, 71], "600 K": [38, 38, 38, 68], "900 K": [44, 44, 44, 67]}, "second": {"300 K": [17, 17, 16, 26], "600 K": [19, 19, 18, 25], "900 K": [21, 21, 21, 24]}, "third": {"300 K": [8.0, 8.0, 8.3, 11], "600 K": [8.4, 8.5, 8.7, 12], "900 K": [9.2, 9.2, 9.4, 12]}}, "undoped_seebeck_coefficient_microvolt_per_K": {"300 K": -8, "600 K": 1, "900 K": 5}, "undoped_seebeck_coefficient_with_scattering_by_density_of_states_microvolt_per_K": {"300 K": -4, "600 K": 10, "900 K": 21}, "undoped_seebeck_coefficient_by_axis_microvolt_per_K": {"best conducting": {"300 K": -9, "600 K": 6, "900 K": 19}, "second": {"300 K": -14, "600 K": -17, "900 K": -21}, "third": {"300 K": 11, "600 K": 18, "900 K": 2}}, "undoped_conductivity_over_relaxation_time_1e18_per_ohm_m_s": {"300 K": 20, "600 K": 22, "900 K": 25}, "undoped_conductivity_over_relaxation_time_by_axis_1e18_per_ohm_m_s": {"best conducting": {"300 K": 34, "600 K": 38, "900 K": 44}, "second": {"300 K": 17, "600 K": 19, "900 K": 21}, "third": {"300 K": 8.0, "600 K": 8.4, "900 K": 9.2}}, "undoped_carriers_of_each_sign_per_cm3": {"300 K": 1.9e+20, "600 K": 2.5e+20, "900 K": 3.4e+20}, "fermi_level_below_the_valence_band_top_eV": {"300 K": [0.22, 0.22, 0.24, 0.42], "600 K": [0.22, 0.22, 0.24, 0.42], "900 K": [0.23, 0.23, 0.24, 0.41]}, "conductivity_mass_in_electron_masses": {"300 K": [0.56, 0.56, 0.58, 0.78], "600 K": [0.62, 0.62, 0.64, 0.83], "900 K": [0.71, 0.71, 0.72, 0.91]}, "seebeck_mass_in_electron_masses": {"300 K": [0.66, 0.67, 0.74, 0.9], "600 K": [0.79, 0.79, 0.83, 0.8], "900 K": [0.81, 0.81, 0.82, 0.71]}, "highest_power_factor_over_relaxation_time_1e10_W_per_m_K2_s": {"300 K": 3.9, "600 K": 6.1, "900 K": 5.9}, "doping_at_that_power_factor_per_cm3": {"300 K": 7e+20, "600 K": 8e+20, "900 K": 9e+20}, "seebeck_coefficient_at_that_power_factor_microvolt_per_K": {"300 K": 37, "600 K": 44, "900 K": 42}, "overlap_of_these_bands_eV": 0.32}, "structure": {"cell": {"a": 6.611, "b": 3.879, "c": 7.513, "beta": 90.32}, "sites": [["Hf", "1a", 0, 0, 0], ["Hf", "1b", 0.0744, 0.5, 0.6192], ["Zr", "1a", 0.5112, 0, 0.138], ["Ni", "1a", 0.9177, 0, 0.369], ["Pd", "1a", 0.4053, 0, 0.7518], ["Pd", "1b", 0.1679, 0.5, 0.2511], ["Pd", "1b", 0.7038, 0.5, 0.8794], ["As", "1a", 0.3053, 0, 0.4374], ["As", "1a", 0.7961, 0, 0.6702], ["As", "1b", 0.2896, 0.5, 0.9374], ["As", "1b", 0.7816, 0.5, 0.2222]], "relaxed_in": "r²SCAN", "starting_structure": "a calculated one from the Open Quantum Materials Database"}, "ground_state": {"method": "r²SCAN", "program": "dft", "energy_above_hull_meV_per_atom": 15, "magnetic_order": "none"}, "notes_on_the_results": {"notes": ["The bands are r²SCAN's, corrected by a fit to HSE06's own levels at 54 k-points. Near the edges the fit misses a point that is left out of it by about 10 meV, on average.", "The bands have an overlap of 0.32 eV, against an overlap of 0.23 eV in r²SCAN with spin–orbit coupling. A narrow gap or an overlap can change much with the method, and these results with it. HSE06 was made self-consistent on a thin k-mesh, which can widen a narrow gap by about 0.05 eV.", "Within 0.3 eV of their top, the valence bands have maxima at a point near k = (0.47, 0, 0.04) (one valley, in one spin–orbit branch) and at Γ (one valley, 0.22 eV lower). Here k is in the reciprocal axes of the conventional cell. Valleys with a barrier of under 15 meV between them count as one. Where the coupling parts the spins, a valley that is named for a point may lie beside it.", "If the real crystal has a gap, even HSE06 may leave it too narrow or closed, since the structure was relaxed without one, which can move the bonds that set it.", "The undoped crystal's own electrons and holes change the coefficient by 10 μV/K or more up to 10²⁰ per cm³ at 300 K, up to 10²⁰ at 600 K and up to 10²¹ at 900 K, and the second set's often at heavier doping and lower temperature too. Those values, of which some even have their sign reversed, hang on the overlap, and on giving electrons and holes the same relaxation time.", "The undoped values hang on the overlap, and the coefficient above all on the assumption that electrons and holes have the same relaxation time.", "The highest power factor is sought among the dopings of 10¹⁷ to 10²¹ per cm³ that give the coefficient the carriers' own sign, and leave the Fermi level within 0.5 eV of the overlap. At 300, 600 and 900 K its coefficient is under 100 μV/K in size, so the carriers' own conduction of heat would leave a poor thermoelectric."]}, "run_times": {"this_property": ["r²SCAN+SOC single point with band energies, 14 runs (11 atoms, 280 k-points): from 49 s (bands at 64 k-points) to 2.7 min (bands at 12 k-points) on 16 vCPUs, summing to 18 min.", "Gaussian-process model of a hybrid's correction to the bands, 4 runs: 3 to 4 s each on 4 vCPUs (Intel Xeon), summing to 15 s.", "HSE06+SOC single point with band energies, 7 runs (11 atoms, 30 k-points, bands at 6 k-points, light settings): 1.8 to 6.2 min each on 32 vCPUs, summing to 28 min.", "BoltzTraP2, band interpolation and Boltzmann transport (11 atoms, 16 bands, 669 irreducible k-points): 38 s on 4 vCPUs (Intel Xeon).", "BoltzTraP2, band interpolation and search for valleys (11 atoms, 16 bands, 669 irreducible k-points): 30 s on 4 vCPUs (Intel Xeon).", "Together these used 20 vCPU-hours."]}}